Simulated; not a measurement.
{"formula": "TiFe2Al5", "space_group": "I4/mmm", "property": "magnetic ordering temperature, exchange couplings and magnons", "method": {"name": "r²SCAN linear response, with a classical Monte Carlo", "program": "The DFT code and UppASD 6.0.2"}, "notes": ["The spins are turned slightly, with all the electrons free to relax, and the energy is mapped on E = −Σ J e·e over pairs of unit vectors, so a positive J favours parallel spins.", "The Curie–Weiss temperature is much rougher than an ordering temperature, and can have the wrong sign where couplings compete.", "A coupling's neighbours are the number of such pairs that an atom of its first site has, on average.", "The remaining notes are on the crystal's structure and ground state.", "r²SCAN puts the magnetic metals Cr, Fe and Co too low in energy beside many of their compounds, so one that has been made can seem unstable, most of all where that element is among its competing phases.", "r²SCAN can give a metal moments that are too large, or that the real one lacks, and can choose the wrong order."], "caution": "Some of these results are doubtful; see the notes after them.", "structure": {"cell": {"a": 3.843, "c": 15.294}, "sites": [["Ti", "2a", 0, 0, 0], ["Fe", "4e", 0, 0, 0.2471], ["Al", "2b", 0, 0, 0.5], ["Al", "8g", 0, 0.5, 0.1352]], "relaxed_in": "r²SCAN", "starting_structure": "a calculated one from the Alexandria database"}, "values": {"curie_temperature_K": 667, "mean_field_temperature_K": 1290, "curie_weiss_temperature_K": 1290, "model_keeps_the_order": true, "magnon_bandwidth_meV": 470, "spin_wave_stiffness_meV_Å2": 255, "exchange_stiffness_pJ_per_m": 4.0, "mean_spins_with_what_they_induce_μB": {"Fe": 2.22}, "chief_couplings": [{"pair": "Fe–Fe", "distance_Å": 2.72, "neighbours": 4, "J_meV": 64.9}, {"pair": "Fe–Fe", "distance_Å": 3.84, "neighbours": 4, "J_meV": 21.3}, {"pair": "Fe–Fe", "distance_Å": 5.43, "neighbours": 4, "J_meV": 8.5}, {"pair": "Fe–Fe", "distance_Å": 6.08, "neighbours": 8, "J_meV": -5.2}, {"pair": "Fe–Fe", "distance_Å": 8.12, "neighbours": 8, "J_meV": -2.6}, {"pair": "Fe–Fe", "distance_Å": 8.64, "neighbours": 4, "J_meV": 3.3}, {"pair": "Fe–Fe", "distance_Å": 9.77, "neighbours": 16, "J_meV": -1.6}]}, "ground_state": {"method": "r²SCAN", "program": "dft", "energy_above_hull_meV_per_atom": 22, "magnetic_order": "ferromagnetic"}, "notes_on_the_results": {"notes": ["In this calculation it is a metal.", "All of one atom's couplings add up to: Fe +332 meV. The model fades them out between 12 and 24 Å, and each sum is of the faded ones, though the chief couplings are given whole.", "In the model this order is stable against every small turn, so no spiral, canting or other order lies lower.", "In one direction its order has next to no stiffness, since its layers or chains are hardly coupled or since couplings cancel, and a lone layer or chain of such spins never quite orders. So the Monte Carlo's figure is only an estimate: the temperature at which the order spreads across the finite sample that was simulated, or across one of its layers. Whether and where the real crystal orders would depend on its anisotropy and on quantum fluctuations, which are left out.", "The magnons are from linear spin-wave theory without anisotropy. Their stiffness is the geometric mean of three principal values that run from 69 to 490 meV Å². The higher magnons would be broadened by the electrons' spin flips.", "The response is on a k-mesh of 1,125 points, with a smearing of 0.1 eV.", "A metal's distant couplings converge slowly. In our test on 142 metals of up to 16 atoms, by the force theorem, a k-mesh 1.5 times as fine, with the couplings faded out by 36 Å, changed the mean-field temperature by a median 1%. It changed those stiffnesses and magnon speeds that we would give as values by a median 3%, and one in ten by over 14%, and it reversed the order's stability against small turns in 9 of the metals."]}, "run_times": {"this_property": ["r²SCAN single point (8 atoms, 147 k-points, spin-polarised, light settings): 6 s on 4 vCPUs (AMD EPYC).", "r²SCAN single point with exchange couplings (8 atoms, 1,125 k-points, spin-polarised): 10 min on 4 vCPUs (Intel Xeon).", "UppASD, classical Heisenberg Monte Carlo temperature scan with the model's ground state and spin waves (2 spins and 1,014 couplings per cell, supercells of some thousands of spins): 8.9 min on 2 vCPUs (AMD EPYC).", "Together these used 59 vCPU-minutes."]}}